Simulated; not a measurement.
{"step": "Zr(N(CH3)2)3* → Zr(N(CH3)2)2* + N(CH3)2*", "face": "ZrSi₂(021)", "about": "Part of a network of reactions for the thermal atomic layer deposition of ZrSi2 on itself. The slab was cut from the crystal at rev-vdW-DF2's lattice (a = 3.698, b = 14.789, c = 3.674 Å), and is 8.9 Å thick, with its lowest 56% of atoms held and Si outermost. In rev-vdW-DF2 it had the lowest surface energy, by only 2.8%, of 36 endings of 9 low-index faces that aren't polar, each in its smallest cell, at chemical potentials midway between those of the film's equilibria with its two neighbouring solids. In rev-vdW-DF2's tests of this slab with Cl, CO and an adatom, a finer k-mesh than the energies' moved an energy of adsorption by up to 0.02 eV (1.3%), a wider cell (where the site was the same) by 0.03 eV (2.3%), and more held layers by 0.10 eV (7.1%), where the percentages are of those energies' mean size. By rev-vdW-DF2's static energies this ending would take up more Si even at the film's Si-poor limit, so a lone fragment here binds to a face that would probably be partly covered.", "method": "Plane-wave PAW DFT in our DFT code. rev-vdW-DF2 made the structures and vibrations, from starts that learned potentials proposed, and r²SCAN+rVV10, optB88-vdW and RPBE are single points on those structures. optB88-vdW is close kin to rev-vdW-DF2, so their agreement shows little, and RPBE has no dispersion, so it binds large fragments too weakly. A star marks what is adsorbed. Each fragment is alone in its cell on a clean face, where a film that grows is crowded and rough. Energies are electronic, with no zero-point energy unless they say so. The slab is Zr30Si60, with its lowest 50 atoms held, in a cell of 1.53 nm² by 27.5 Å, with a dipole correction. Its k-mesh is 2×2 shifted for structures and 2×2 shifted for energies, which are extrapolated from a Gaussian smearing of 0.2 eV. Each energy had a search for lower electronic states. rev-vdW-DF2's also tested for a magnet, and the other methods have spin only where it found one. Wavenumbers are with the slab held still, so by the reduced mass the stretch of a bond to one of its atoms is too low, by up to about half where that atom is much the lighter. Reactants and products are each at their lowest found, and apart, from runs that aren't among those timed here. Atoms count as bonded within 1.22 times the sum of their covalent radii plus 0.1 Å, and hollows of different stacking aren't told apart.", "search": "The learned potential PET-MAD began 18 scans and 40 guesses with the bonds half made, and refined the lowest, which it also tried at 24 other places. Another learned potential climbed from 32 copies of the lowest tops. DFT tried 2 of the lowest paths, and a lower one may exist. Moves between sites and conformers are taken to be faster than the step. One calculator jumped between all these structures, which is the likely cause of any warning on its trajectory's energy.", "known_errors": ["Against 15 barriers of small molecules on Ru, Rh, Ir and NiAl, derived from measurements (three are those of functionals that match molecular beams, one of them RPBE), the mean absolute error was 0.41 eV (46% of the mean size) in rev-vdW-DF2, 0.50 (55%) in r²SCAN+rVV10, 0.35 (39%) in optB88-vdW and 0.16 (18%) in RPBE. On average rev-vdW-DF2 put the 7 from the gas 0.56 eV (77%) too low, the 5 splittings on the surface 0.29 eV (31%) too low and the 3 recombinations 0.28 eV (22%) too high. In rev-vdW-DF2, 29 differences between them of over 0.2 eV (0.87 on average) were 58% off, and 86% had the right sign. So rev-vdW-DF2 missed our pass mark (0.2 eV and 25%, with differences under 50% off and 85% right in sign). RPBE met it. Trends between faces are barely tested. No measured case had a halogen, a precursor or a large ligand, or was on Mo or a silicide.", "In all 26 whole reactions that were checked against tabulated enthalpies (of metal halides, carbonyls and RuO₄), all four methods put the way from the gaseous precursor to the film too far uphill, by a mean 1.6 to 1.9 eV a molecule (47% to 57% of the mean size). Their spread doesn't show this error, and how it's shared among the steps is unknown.", "A random 162 steps were searched again on PET-MAD alone, about three times as hard and from another seed. In rev-vdW-DF2 its top was over 0.1 eV lower (about 14% of a typical barrier) in 24, and that much higher in 11. Only 10 of the lower ones were converged saddles that lead to the products, and those were at most 0.5 eV lower.", "As a test of the program alone, VASP made r²SCAN+rVV10 single points on the same structures for 1099 steps of smaller fragments without spin. Its barriers differed from our DFT code's by a mean 0.004 eV (0.6% of their mean size), and by at most 0.03."], "outcome": "The top is a saddle that was converged on DFT's forces, with a negative curvature along its mode. DFT relaxations from its two sides gave the structures before and after it. Those could stop at 0.05 eV/Å, so either may be a shelf and no true minimum.", "top_above_the_reactants_eV": {"rev-vdW-DF2": 0.19, "r²SCAN+rVV10": 0.18, "optB88-vdW": 0.21, "RPBE": 0.13, "range": "0.08 eV, 45% of their mean size (0.03 eV without RPBE)"}, "reaction_energy_eV": {"rev-vdW-DF2": -0.75, "r²SCAN+rVV10": -0.78, "optB88-vdW": -0.67, "RPBE": -0.57, "range": "0.21 eV, 30% of their mean size (0.11 eV without RPBE)", "signs": "agree"}, "rates": {"about": "By transition-state theory, at kT/h over the highest in free energy of the top and the two sides, with no tunnelling, diffusion or count of equivalent paths. Where two fragments meet, a constant is per site, and is to be multiplied by both coverages. The adsorbate's atoms vibrate harmonically on a rigid slab, with imaginary modes and those under 50 cm⁻¹ raised to that, which understates the entropy of what is loosely bound.", "°C": [200, 300, 400], "forward": {"rev-vdW-DF2_zero_point_change_to_the_top_eV": -0.02, "rev-vdW-DF2_prefactor_over_the_top_at_300_°C_per_s": "3.7e+12", "log10_rate_constant_per_s": {"rev-vdW-DF2": [10.7, 11.1, 11.3], "r²SCAN+rVV10": [10.9, 11.2, 11.4], "optB88-vdW": [10.5, 10.9, 11.1], "RPBE": [11.4, 11.6, 11.8], "range": [0.9, 0.7, 0.7], "range_without_RPBE": [0.4, 0.3, 0.3]}}, "backward": {"rev-vdW-DF2_zero_point_change_to_the_top_eV": 0.0, "rev-vdW-DF2_prefactor_over_the_top_at_300_°C_per_s": "4.0e+12", "log10_rate_constant_per_s": {"rev-vdW-DF2": [2.4, 4.2, 5.5], "r²SCAN+rVV10": [2.3, 4.1, 5.4], "optB88-vdW": [3.1, 4.8, 5.9], "RPBE": [5.2, 6.5, 7.4], "range": [2.9, 2.4, 2.0], "range_without_RPBE": [0.8, 0.7, 0.5]}}}, "in_rev-vdW-DF2": {"apart": {"Zr(N(CH3)2)3*": "Zr to 4 Si and 2 Zr; N to 1 Si (×2)", "Zr(N(CH3)2)2*": "Zr to 3 Si and 3 Zr; N to 1 Zr", "N(CH3)2*": "N to 1 Si and 1 Zr"}, "along_the_path": {"before": {"eV_against_the_top_on_the_structures_mesh": -0.2, "parting_Zr1–N15_Å": 2.39, "bonded": "Zr to 4 Si and 2 Zr; N to 1 Si (×2)"}, "top": {"eV_against_the_top_on_the_structures_mesh": 0.0, "parting_Zr1–N15_Å": 3.08, "bonded": "Zr to 4 Si and 2 Zr; N to 1 Si (×2)"}, "after": {"eV_against_the_top_on_the_structures_mesh": -0.12, "parting_Zr1–N15_Å": 3.8, "bonded": "Zr to 4 Si and 2 Zr; N to 1 Si (×2)"}}, "at_the_top": {"bonds_to_the_slab_Å": {"Zr1–Si(s)": [2.73, 2.88, 2.9, 3.17], "Zr1–Zr(s)": [3.19, 3.33], "N15–Si(s)": [1.79], "N24–Si(s)": [1.88]}, "own_bonds_Å": {"Zr1–C2": 2.73, "Zr1–N6": 2.05, "C2–N6": 1.46, "N6–C7": 1.44, "C11–N15": 1.46, "N15–C16": 1.46, "Zr1–N24": 2.32, "C20–N24": 1.48, "N24–C25": 1.48}, "bader_charge_e": -0.3, "bader_charges_e": {"Zr1": 1.69, "C2": 0.3, "N6": -1.15, "C7": 0.37, "C11": 0.32, "N15": -1.38, "C16": 0.33, "C20": 0.28, "N24": -1.39, "C25": 0.29}, "work_function_eV": {"clean": 4.93, "with_it": 3.8}, "d_band_centre_of_the_bonded_atoms_when_clean_eV": 1.31, "largest_move_of_a_slab_atom_Å": 0.4, "wavenumbers_cm-1": "60i 55 66 71 86 96 102 116 128 140 154 162 174 197 214 230 238 248 261 270 272 278 293 301 322 325 412 477 506 519 875 898 924 1009 1029 1045 1052 1067 1067 1102 1103 1114 1125 1134 1153 1193 1219 1229 1364 1378 1382 1390 1401 1405 1411 1415 1419 1421 1426 1429 1433 1434 1439 1447 1451 1467 2761 2857 2868 2873 2882 2885 2886 2900 2920 2929 2933 2949 2973 2979 2993 3002 3002 3008", "structure_Å": "Zr1 0.00 0.00 1.14; C2 1.69 -1.05 3.02; H3 2.06 -1.05 1.96; H4 1.70 -2.11 3.34; H5 2.43 -0.48 3.61; N6 0.36 -0.46 3.10; C7 -0.09 -0.29 4.46; H8 -1.05 0.24 4.50; H9 0.64 0.30 5.06; H10 -0.21 -1.26 4.98; C11 3.16 2.13 2.64; H12 3.02 1.82 3.69; H13 3.76 1.38 2.12; H14 3.72 3.09 2.65; N15 1.86 2.29 1.99; C16 1.01 3.21 2.75; H17 1.47 4.21 2.84; H18 0.84 2.81 3.76; H19 0.04 3.33 2.25; C20 -2.58 1.56 2.13; H21 -2.20 1.58 3.16; H22 -2.13 2.39 1.56; H23 -3.68 1.73 2.15; N24 -2.28 0.26 1.49; C25 -2.89 -0.83 2.27; H26 -2.56 -0.78 3.31; H27 -4.00 -0.75 2.24; H28 -2.61 -1.81 1.85; Si(s) -0.49 -0.43 -1.96; Zr(s) -0.65 2.31 -1.16; Zr(s) 2.19 -0.22 -1.17; Si(s) 0.31 -2.23 -0.40; Si(s) -2.45 0.23 -0.39; Si(s) 1.70 2.12 0.22"}}, "notes": ["Whatever has over nine atoms other than H is in a wider cell than the rest. Each energy is taken against its own cell's clean slab."], "run_times": ["a search for a fragment's poses with the learned potential PET-MAD (118 atoms): 1,405 s on 16 vCPUs (Intel Xeon).", "a search for a step's saddles with the learned potential PET-MAD (118 atoms): 1,623 s on 16 vCPUs (Intel Xeon).", "rev-vdW-DF2 search for a saddle and its ends in our DFT code, with the learned potential PET-MAD choosing the steps (118 atoms): 630 s on 16 vCPUs (AMD EPYC).", "rev-vdW-DF2 relaxation of a slab in our DFT code (90 atoms): 52 s on 16 vCPUs (AMD EPYC).", "rev-vdW-DF2 single point on a slab in our DFT code, with a search for lower electronic states, 3 runs (90 to 118 atoms): 38 to 461 s each on 16 vCPUs (AMD EPYC, Intel Xeon).", "r²SCAN+rVV10 single point on a slab in our DFT code, with a search for lower electronic states, 2 runs (90 to 118 atoms): 129 to 202 s each on 16 vCPUs (AMD EPYC).", "optB88-vdW single point on a slab in our DFT code, with a search for lower electronic states, 2 runs (90 to 118 atoms): 42 to 131 s each on 16 vCPUs (Intel Xeon).", "RPBE single point on a slab in our DFT code, with a search for lower electronic states, 2 runs (90 to 118 atoms): 39 to 50 s each on 16 vCPUs (AMD EPYC, Intel Xeon).", "searches for saddles and their ends with a learned potential, and not DFT (118 atoms): 21 s on one shared H100.", "rev-vdW-DF2 force constants of an adsorbate by finite differences in our DFT code, 5 runs (118 atoms): 506 to 1,078 s each on 16 vCPUs (AMD EPYC, Intel Xeon)."]}